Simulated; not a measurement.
{"formula": "Pb2Cd3(SeO3)4I2", "space_group": "P2/c", "property": "effective masses", "method": {"name": "r²SCAN without spin–orbit coupling or phonons, as the bare bands' conductivity masses, averaged over each edge's carriers at 300 K", "program": "The DFT code and BoltzTraP2 26.3.1"}, "notes": ["A carrier's mass is the harmonic mean over directions.", "The distance to the next band is the least at one k-point, among the states within 0.1 eV of the edge.", "Spin–orbit coupling on its heavy atoms can change the masses markedly.", "Coordinates of k are in the reciprocal axes of the conventional cell.", "The remaining notes are on the crystal's structure and ground state.", "The gap in r²SCAN is typically 20 to 30% too narrow, by our tests.", "With spin–orbit coupling a gap in r²SCAN is usually too narrow, so it needn't be nearer the real one than the gap without."], "caution": "Some of these results are doubtful; see the notes after them.", "values": {"electron_mass_mₑ": 0.54, "electron_masses_by_direction_mₑ": {"along b": 0.39, "at 3° from c": 0.56, "at 3° from the normal to the bc plane": 0.83}, "electron_density_of_states_mass_mₑ": 0.54, "effective_density_of_conduction_states_at_300_K_per_cm3": 1e+19, "conduction_bottom_at": "Γ", "distance_to_the_next_conduction_band_eV": 0.32, "hole_mass_mₑ": 4.1, "hole_masses_by_direction_mₑ": {"along b": 2.0, "at 3° from the normal to the bc plane": 6.1, "at 3° from c": 16}, "hole_density_of_states_mass_mₑ": 5.5, "effective_density_of_valence_states_at_300_K_per_cm3": 3.2e+20, "valence_top_at": "near k = (0, 0.43, 0)", "distance_to_the_next_valence_band_eV": 0.0}, "structure": {"cell": {"a": 11.211, "b": 5.42, "c": 16.746, "beta": 118.21}, "sites": [["Pb", "4g", 0.2942, 0.25, 0.0048], ["Cd", "2e", 0, 0.8143, 0.25], ["Cd", "4g", 0.0065, 0.2877, 0.0919], ["Se", "4g", 0.2026, 0.2394, 0.629], ["Se", "4g", 0.2303, 0.2477, 0.3454], ["I", "4g", 0.491, 0.2413, 0.8954], ["O", "4g", 0.0738, 0.317, 0.6507], ["O", "4g", 0.1483, 0.0265, 0.0676], ["O", "4g", 0.1368, 0.1561, 0.2372], ["O", "4g", 0.1566, 0.0455, 0.3908], ["O", "4g", 0.1561, 0.4486, 0.5408], ["O", "4g", 0.1558, 0.4886, 0.8567]], "relaxed_in": "r²SCAN", "starting_structure": "a calculated one from the Materials Project"}, "ground_state": {"method": "r²SCAN", "program": "dft", "energy_above_hull_meV_per_atom": 0, "magnetic_order": "none"}, "notes_on_the_results": {"notes": ["With spin–orbit coupling the valence top is at Γ, so the holes' masses may differ from these.", "The remaining notes are on the crystal's structure and ground state.", "The ground state's band edges weren't searched for again with spin–orbit coupling, so its gap with that may be too wide."], "on_the_method": {"known_error": "We have no test on bands as narrow as its holes', whose masses depend strongly on the functional, and whose real carriers often hop as small polarons."}}, "run_times": {"this_property": ["r²SCAN single point with band energies, 7 runs (46 atoms, 12 k-points): from 15 s (bands at 1 k-point) to 4.7 min (bands at 320 k-points) on 16 vCPUs, summing to 12 min.", "BoltzTraP2, band interpolation and Boltzmann transport (46 atoms, 12 bands, 475 irreducible k-points): 13 s on 4 vCPUs (AMD EPYC).", "Together these used 3.3 vCPU-hours."]}}